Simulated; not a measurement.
{"formula": "MgZr5", "space_group": "Cm", "property": "Bader charges", "method": {"name": "r²SCAN, with Bader's analysis of an all-electron density by linearised augmented plane waves (LAPW), on the structure that was relaxed by PAW", "program": "The DFT code, after a first analysis in the DFT code", "known_error": "LAPW is used since a first analysis by PAW showed a very flat density between the atoms. There a small change of the density can create, remove or multiply the electrons outside the atoms, and the DFT code warns that even a small error or strain can change an atom's charge by over 1 e. We give no figure for LAPW's own error, and these values are for one functional, one volume and one k-mesh, and for its default basis. A larger basis can still change or remove a faint maximum."}, "notes": ["Sites are numbered by element in the order of the structure's list, and are given only where an element's atoms differ by 0.05 e or more.", "A Bader charge is not an oxidation state: in a salt it's usually smaller, and in an alloy it also counts how the atoms share the space.", "Our own script averages the atoms' charges, and gives any maximum of the density on a bond between two like atoms of a non-metal or metalloid to those atoms.", "Electrons between the atoms, as in an electride, count as an atom's unless the density has a maximum there."], "values": {"mean_charges_e": {"Mg": 1.33, "Zr": -0.27}, "charges_of_unlike_sites_e": {"Zr1": -0.18, "Zr2": -0.15, "Zr3": -0.31, "Zr4": -0.21, "Zr5": -0.47}, "mean_basin_volumes_Å3": {"Mg": 7.9, "Zr": 26.2}}, "structure": {"cell": {"a": 11.795, "b": 3.183, "c": 7.625, "beta": 104.17}, "sites": [["Mg", "2a", 0, 0, 0], ["Zr", "2a", 0.0636, 0, 0.6158], ["Zr", "2a", 0.3376, 0, 0.6802], ["Zr", "2a", 0.3972, 0, 0.2905], ["Zr", "2a", 0.678, 0, 0.3379], ["Zr", "2a", 0.7248, 0, 0.9552]], "relaxed_in": "r²SCAN", "starting_structure": "a calculated one from the Alexandria database"}, "ground_state": {"method": "r²SCAN", "program": "dft", "energy_above_hull_meV_per_atom": 52, "magnetic_order": "none"}, "notes_on_the_results": {"notes": ["LAPW finds no maxima of the density that belong to no atom, but a small change of the density could create some.", "A run by PAW on the same build, with a cutoff of 700 eV, has no electrons outside the atoms, and the same charges within 0.01 e."]}, "run_times": {"this_property": ["r²SCAN single point with Bader charges (6 atoms, 768 k-points): 18 s on 16 vCPUs (AMD EPYC).", "r²SCAN all-electron LAPW single point with Bader charges (6 atoms, 768 k-points): 3.1 min on 4 vCPUs (Intel Xeon).", "r²SCAN single point with Bader charges (6 atoms, 768 k-points, 700 eV cutoff): 80 s on 4 vCPUs (Intel Xeon).", "Together these used 22 vCPU-minutes."]}}